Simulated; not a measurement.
{"series": "Loss of X from Ga(SiH3)X2 as a radical, in the gas", "what_changes": "the ligand X", "about": "These values are gathered from the members' own records, and the series may have further members that aren't given here. A pair of members is compared in the methods that have both. The methods disagree on it if two put it in opposite orders, each by more than any stated margin, and it's otherwise too close to tell if one is within that margin. Signs are counted likewise. A percentage is null where the mean size is within the margin. Agreement between methods doesn't show that they're right.", "quantities": [{"quantity": "the reaction's enthalpy at 298 K, in kJ/mol", "methods_and_checks": ["Single points, in Gaussian bases, on PBE0-D3(BJ) structures, with shared vibrational and spin–orbit terms. CCSD(T) is in a triple-zeta basis, with MP2's correction to quadruple zeta. A member may never have been made. The check that follows covers only the members that are marked as within it. On 36 measured main-group bond enthalpies (nearly all to H, halogens or alkyls, and none of them to Ga or In), ωB97M-V is off by a mean of 10 kJ/mol (3.1%), and passes the marks that were set beforehand."], "members": [{"member": "GaH2(SiH3) (X = H)", "ωB97M-V": 327.2, "PBE0-D3(BJ)": 313.6, "r²SCAN-D4": 317.7, "ωB97M(2)": 330.1, "CCSD(T)": 331.0}, {"member": "GaMe2(SiH3) (X = Me)", "ωB97M-V": 307.6, "PBE0-D3(BJ)": 297.7, "r²SCAN-D4": 283.5, "ωB97M(2)": 312.8, "CCSD(T)": 309.3}, {"member": "Ga(SiH3)Cl2 (X = Cl)", "ωB97M-V": 416.0, "PBE0-D3(BJ)": 410.6, "r²SCAN-D4": 412.6, "ωB97M(2)": 419.9, "CCSD(T)": 416.4}], "agreement": {"margin": 4.0, "all methods": {"on_each_member's_sign": {"agree": 3, "disagree": 0}, "on_each_pair's_order": {"agree": 3, "disagree": 0}}, "PBE0-D3(BJ) against ωB97M-V": {"on_each_member's_sign": {"agree": 3, "disagree": 0}, "on_each_pair's_order": {"agree": 3, "disagree": 0}, "mean_difference": -9.63, "mean_absolute_difference_as_percent_of_the_mean_size": 2.8, "mean_absolute_difference_in_changes_between_members_as_percent_of_their_mean_size": 7.6}, "r²SCAN-D4 against ωB97M-V": {"on_each_member's_sign": {"agree": 3, "disagree": 0}, "on_each_pair's_order": {"agree": 3, "disagree": 0}, "mean_difference": -12.3, "mean_absolute_difference_as_percent_of_the_mean_size": 3.5, "mean_absolute_difference_in_changes_between_members_as_percent_of_their_mean_size": 19.1}, "ωB97M(2) against ωB97M-V": {"on_each_member's_sign": {"agree": 3, "disagree": 0}, "on_each_pair's_order": {"agree": 3, "disagree": 0}, "mean_difference": 4.0, "mean_absolute_difference_as_percent_of_the_mean_size": 1.1, "mean_absolute_difference_in_changes_between_members_as_percent_of_their_mean_size": 2.1}, "CCSD(T) against ωB97M-V": {"on_each_member's_sign": {"agree": 3, "disagree": 0}, "on_each_pair's_order": {"agree": 3, "disagree": 0}, "mean_difference": 1.97, "mean_absolute_difference_as_percent_of_the_mean_size": 0.6, "mean_absolute_difference_in_changes_between_members_as_percent_of_their_mean_size": 3.1}}}, {"quantity": "the length of the bond that breaks, in Å", "methods_and_checks": ["Relaxed in PBE0-D3(BJ), in the DFT code. On 33 measured gas-phase bond lengths, PBE0-D3(BJ) is off by a mean of 0.009 Å (0.5%), and passes the marks that were set beforehand."], "members": [{"member": "GaH2(SiH3) (X = H)", "PBE0-D3(BJ)": 1.558}, {"member": "GaMe2(SiH3) (X = Me)", "PBE0-D3(BJ)": 1.965}, {"member": "Ga(SiH3)Cl2 (X = Cl)", "PBE0-D3(BJ)": 2.136}]}]}